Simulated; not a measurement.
{"formula": "CrIrTe4", "space_group": "C2/m", "property": "Mössbauer parameters", "of": {"nucleus": "193Ir"}, "method": {"name": "r²SCAN+rVV10", "program": "dft", "known_error": "These runs use the DFT code's usual PAW data, as the ground state did."}, "notes": ["The hyperfine field rests on the calculated magnetic order, leaves out its orbital and dipolar parts, which can be as large, and isn't given as a value. It has hardly been tested at this nucleus, and may be several times off.", "Spin–orbit coupling is left out, which can move the gradients at and beside Ir and Te. In our tests it moved some heavy elements' by next to nothing, and Bi's in Bi₂Se₃ by over half.", "The gradients are those of the magnetic state, whose order, uneven filling of the orbitals or slight distortion can give a site a gradient or an asymmetry that the structure's symmetry forbids.", "The remaining notes are on the crystal's structure and ground state.", "r²SCAN+rVV10 can give a metal moments that are too large, or that the real one lacks, and can choose the wrong order."], "structure": {"cell": {"a": 13.281, "b": 3.938, "c": 6.677, "beta": 120.06}, "sites": [["Cr", "2a", 0, 0, 0], ["Ir", "2d", 0, 0.5, 0.5], ["Te", "4i", 0.126, 0, 0.4677], ["Te", "4i", 0.3713, 0, 0.0385]], "relaxed_in": "r²SCAN+rVV10", "starting_structure": "a calculated one from the Alexandria database"}, "values": {"sites": {"Ir": {"isomer_shift_mm_per_s": -0.6, "quadrupole_splitting_mm_per_s": -0.75, "Vzz_1e21_V_per_m2": -4.82, "asymmetry": 0.15, "Vzz_axis": "along b", "contact_hyperfine_field_T": null}}}, "ground_state": {"method": "r²SCAN+rVV10", "program": "dft", "energy_above_hull_meV_per_atom": 66, "magnetic_order": "antiferromagnetic"}, "notes_on_the_results": {"notes": ["The parameters are for atoms at rest. Velocities are for the γ ray of 73 keV. The splitting has the sign of eQVzz, for the ground level's tabulated quadrupole moment Q of +751 mb (Stone, IAEA, INDC(NDS)-0833, 2021).", "At Ir, a coarser mesh of k-points changes the quadrupole splitting by 0.05 mm/s.", "At Ir the calculation gives a contact hyperfine field of size 61.7 T.", "By Löwdin's projections in the DFT code, Ir's d orbitals hold 8.11 electrons, and dxy + dx²−y² − (dxz + dyz)/2 − dz² is −0.01, with z along the axis of Vzz. These counts move charge from anions to cations, so they compare only between sites with like neighbours, and to about 0.03 electron. A positive imbalance makes Vzz more positive, but uneven p orbitals, which aren't counted, often outweigh it.", "The isomer shift is against Ir metal, from the density at the nucleus by a straight line that is fitted to the measured shifts of 7 sites. So few sites make the known error itself unsure, and five of them are complex ions, which we calculated in salts of our own choice."]}, "run_times": {"this_property": ["r²SCAN+rVV10 single point with electric field gradients (12 atoms, 616 k-points, spin-polarised): 58 s on 16 vCPUs (Intel Xeon).", "r²SCAN+rVV10 single point with electric field gradients on a coarser k-mesh as a check (12 atoms, 324 k-points, spin-polarised): 40 s on 16 vCPUs (Intel Xeon).", "r²SCAN+rVV10 single point (12 atoms, 384 k-points, spin-polarised): 38 s on 16 vCPUs (AMD EPYC).", "Together these used 36 vCPU-minutes."]}}